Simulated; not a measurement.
{"formula": "GaAlTe3", "space_group": "Cc", "property": "point defect", "of": {"defect": "F on Te's site", "site": ["Te", "4a", 0.3994, 0.083, 0.6456]}, "method": {"name": "r²SCAN+rVV10 supercell at one k-point, searched from several starting structures in PBEsol, corrected for its size, and set against HSE06's band edges", "program": "VASP 6.6.1, with our DFT code for the band edges and the permittivity, and pydefect 0.10.1 for the correction"}, "notes": ["Charges from +1 to −1 were calculated, in a supercell of 50 atoms whose images lie 11.7 Å apart. There, at one mean-value k-point, away from Γ, VASP relaxed 13 defect structures with PBEsol, and then, with r²SCAN+rVV10, the best at each charge that the defect held. A relaxation stops, often at its first step in the second functional, once it is predicted to gain under 4 meV more in the first or 8 meV in the second, and that gain is counted. One that runs out of steps may have up to 50 meV left. The size correction (after Kumagai and Oba) uses a static permittivity of 10.7 to 13.4 by axis. Of three sites it is on the one that is lowest at a charge of +1, by 0.56 and 0.76 eV in PBEsol. Its other charges were started only there, and on another site its levels may differ.", "F₂ is taken as no richer than at 1000 K and 1 bar, and all else is at 0 K.", "Only the nearest neighbours are listed, so longer bonds may be left out.", "The remaining notes are on the crystal's structure and ground state.", "Without spin–orbit coupling, a narrow gap in r²SCAN+rVV10 of a compound of Sb, Te, Hg or Tl can be too wide as well as too narrow.", "With spin–orbit coupling a gap in r²SCAN+rVV10 is usually too narrow, so it needn't be nearer the real one than the gap without."], "values": {"host_band_gap_eV": 1.4, "stable_charges": [1, -1], "further_charges_may_be_stable": true, "transition_levels": [{"charges": "+1/-1", "above_valence_band_eV": 0.63, "below_conduction_band_eV": 0.77}], "formation_energy_with_fermi_level_at_valence_band_top_eV": {"+1": 1.26, "0": 1.92, "-1": 2.51}, "formation_energy_with_fermi_level_in_mid_gap_eV": 1.81, "growth_for_these_energies": {"favours_the_defect": "most", "chemical_potentials_from_elements_at_0_K_eV": {"F": -4.87, "Te": -0.19}, "in_equilibrium_with": ["solid Al₂Te₃ from the Materials Project", "solid Ga₂Te₃ from the Materials Project", "solid AlF₃ from the Materials Project", "solid Ga₇Te₁₀ from the Materials Project"]}, "capture_of_a_carrier": {"charge_before": 1, "captures": "electron", "zero_phonon_line_eV": 0.73, "relaxation_energy_eV": 0.71, "mean_phonon_energy_meV": 19, "huang_rhys_factor": 38.4, "classical_barrier_to_nonradiative_capture_eV": 0.0, "emission_peak_if_radiative_eV": null, "emission_width_at_300_K_eV": null}}, "structure": {"cell": {"a": 7.243, "b": 12.686, "c": 7.218, "beta": 108.55}, "sites": [["Ga", "4a", 0, 0.2505, 0], ["Al", "4a", 0.0284, 0.0866, 0.5042], ["Te", "4a", 0.3623, 0.4225, 0.6183], ["Te", "4a", 0.3894, 0.2375, 0.1119], ["Te", "4a", 0.3994, 0.083, 0.6456]], "relaxed_in": "r²SCAN+rVV10", "starting_structure": "a calculated one, made by putting other elements into a structure from the Materials Project or the Crystallography Open Database and relaxing it with the learned potential PET-OMat"}, "ground_state": {"method": "r²SCAN+rVV10", "program": "our DFT code", "energy_above_hull_meV_per_atom": 2, "magnetic_order": "none"}, "notes_on_the_results": {"notes": ["Aligned by the mean electrostatic potential, HSE06's valence-band top lies 0.23 eV below r²SCAN+rVV10's, and its conduction-band bottom 0.19 eV above r²SCAN+rVV10's, whose gap is 0.98 eV with the supercell's settings. These values leave out spin–orbit coupling, which narrows the ground state's gap by 0.15 eV. Unless it is said below, a deep level stays put while those edges move, so its depth changes by that edge's shift.", "The level (+1/−1) takes more than one electron at once, but there the charge 0 lies 0.04 eV higher, so near that a negative U isn't shown.", "At a charge of +1, it has 1 Al at 1.75 Å and 1 Ga at 2.23 Å, where Te had 1 Al at 2.55 Å and 1 Ga at 2.57 Å, and lies 1.2 Å off the site. At a charge of −1, it has 1 Al at 1.68 Å and 1 Ga at 2.72 Å, where Te had 1 Al at 2.55 Å and 1 Ga at 2.57 Å, and lies 1.2 Å off the site, and one Ga atom has moved 0.7 Å towards the defect's site.", "These energies put the crystal 2 meV per atom above its competing phases of other formulas, which is within the functional's error, so it is taken as level with them, which narrows the chemical potentials' range or fixes them.", "At a charge of +1 the defect can capture an electron from the conduction-band bottom, which frees 0.73 eV. The atoms then move, by 7.7 amu^½ Å in mass-weighted distance, and give 0.71 eV to phonons, so the emission peaks at 0.02 eV. Of that relaxation, 0.04 eV is the correction for the cell's size, mostly for the ions' polarisation beyond it. The motion and its forces are only those within the cell. By the forces that set off that motion, the phonons' mean energy is 19 meV, and so the Huang–Rhys factor is 38. That makes the band 0.27 eV wide at half its height in the cold, and 0.46 eV at 300 K. The two states' parabolas cross 0.00 eV up, which is the classical barrier to capture without light. Any error in HSE06's gap passes into these energies. This capture is at the level (+1/0), 0.67 eV above the valence-band top and 0.73 eV below the conduction-band bottom. That isn't among the levels above, since the state at a charge of 0 misses being stable by 0.04 eV where it comes nearest. In that state, with one unpaired electron and 43% of the atoms' spin on one Ga, it has 1 Al at 1.70 Å and 1 Ga at 2.59 Å, where Te had 1 Al at 2.55 Å and 1 Ga at 2.57 Å, and lies 1.0 Å off the site. Stiff modes rule the phonons' mean energy, so the Huang–Rhys factor is a lower bound. By these energies so much of what the capture frees goes to phonons that it would hardly give light, so its peak and width are only for information. In our tests in GaN, this method's emission peaks were 0.15 to 0.9 eV too low."], "on_the_method": {"known_error": "Twenty donors' levels were 0.15 eV from measured ones on average, but the seven deeper than 0.1 eV were 0.4 off and the worst 1.4; formation energies were 0.5 eV off for Schottky and Frenkel pairs, nearly all in halides, and a like calculation of neutral oxygen vacancies was 0.8 eV off."}}, "run_times": {"this_property": ["Our DFT code, r²SCAN single point, 2 runs (10 atoms): 13 s (36 k-points) and 28 s (5×5×5 k-mesh) on 4 vCPUs.", "Our DFT code, r²SCAN single point with band energies (10 atoms, 36 k-points, bands at 79 k-points): 13 s on 16 vCPUs (AMD EPYC).", "Our DFT code, r²SCAN single point with band energies, 3 runs (10 atoms, 36 k-points): from 18 s (bands at 10 k-points) to 29 s (bands at 45 k-points) on 4 vCPUs (AMD EPYC), summing to 69 s.", "Our DFT code, HSE06 single point with band energies (10 atoms, 60 k-points, bands at 4 k-points): 3.8 min on 16 vCPUs (Intel Xeon).", "Our DFT code, r²SCAN single point with band energies (10 atoms, 4×4×4 k-mesh, bands at 4 k-points): 19 s on 4 vCPUs (Intel Xeon).", "Our DFT code, r²SCAN DFPT Γ-point phonons, permittivity and Born charges with their ground state (10 atoms, 80 k-points, 7×7×7 k-mesh for the density and further k-points of its own for the field's response): 6.0 min on 16 vCPUs (Intel Xeon).", "pydefect, finite-size charge corrections, 13 runs: 1 to 3 s each on 4 vCPUs, summing to 25 s.", "Its runs, timed or not, include those on the perfect crystal, and any on an element, but not those behind its hull of competing phases."]}}